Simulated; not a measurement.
{"fragment": "SiH3N(CH3)2", "formula": "SiC2H9N", "covered_by": "F*, 25 in the cell, or 16.3 a nm²", "face": "NbSi₂(10-12)", "about": "Part of a network of reactions for the thermal atomic layer deposition of NbSi2 on itself. The slab was cut from the crystal at rev-vdW-DF2's lattice (a = 4.810, c = 6.607 Å), and is 7.6 Å thick, with its lowest 52% of atoms held and Si outermost. In rev-vdW-DF2 it had the lowest surface energy, by only 1 to 3%, of 24 endings of 6 low-index faces that aren't polar, each in its smallest cell, at chemical potentials midway between those of the film's equilibria with its two neighbouring solids. In rev-vdW-DF2's tests of this slab with Cl, CO and an adatom, a finer k-mesh than the energies' moved an energy of adsorption by up to 0.006 eV (0.5%), a wider cell (where the site was the same) by 0.01 eV (1.0%), and more held layers by 0.03 eV (2.5%), where the percentages are of those energies' mean size.", "method": "Plane-wave PAW DFT in our DFT code. rev-vdW-DF2 made the structures and vibrations, from starts that learned potentials proposed, and r²SCAN+rVV10, optB88-vdW and RPBE are single points on those structures. optB88-vdW is close kin to rev-vdW-DF2, so their agreement shows little. RPBE has no dispersion, so it binds large fragments too weakly, to the slab and to each other. A star marks what is adsorbed. Energies are electronic, with no zero-point energy unless they say so. PET-MAD ran with D3 dispersion. The slab is Nb27Si60, with its lowest 45 atoms held, in a cell of 1.53 nm² by 27.5 Å, with a dipole correction. Its k-mesh is 2×2 shifted for structures and 3×3 shifted for energies, which are extrapolated from a Gaussian smearing of 0.2 eV. Each energy had a search for lower electronic states. rev-vdW-DF2's also tested for a magnet, and the other methods have spin only where it found one. In a bond or a structure the slab's atoms are marked (s) and the layer's (l), and z is from the slab's highest atom under the layer alone. Atoms count as bonded within 1.22 times the sum of their covalent radii plus 0.1 Å, and hollows of different stacking aren't told apart. Wavenumbers are with the slab held still, so by the reduced mass the stretch of a bond to one of its atoms is too low, by up to about half where that atom is much the lighter. The layer is held still too, so the stretch of a heavy atom's bond to one of its light atoms can be several times too low. The layer's copies are spectators, and whatever the equation names is added to them. Every structure has that same count, which stay whole on the slab but are arranged anew, and its energy is taken against the layer alone, as its own search arranged it, which needn't be the lowest way. What is added can squeeze the spectators into the rest of a small cell, which can cost more than on a wide face at this coverage. Only a metal atom that is added, bare or in a complex, may bond to spectators, and not if one of its ligands is their like. Any other bond to one counts as another species, and so as another step. Whether such a layer would form, or last at a process's temperature, isn't tested here.", "the_layer_alone_in_rev-vdW-DF2": {"copies_by_their_bonds": {"F to 1 Si": 13, "F to 1 Nb and 1 Si": 10, "F to 2 Nb and 1 Si": 2}, "copies_under_a_slab_atom": 3, "it_rebuilds_the_face": "It moves atoms of the slab by up to about 1.6 Å."}, "known_errors": ["Against 9 binding energies of H, O and small molecules on Ru, Rh and Ir, derived from measurements, the mean absolute error was 0.33 eV (29% of the mean size) in rev-vdW-DF2, 0.49 (43%) in r²SCAN+rVV10, 0.33 (29%) in optB88-vdW and 0.29 (25%) in RPBE. In rev-vdW-DF2, all of them were too strong. RPBE's error is mostly that of NH₃ and two alkanes, which it binds too weakly or not at all. In rev-vdW-DF2, 7 differences between them of over 0.2 eV (0.61 on average) were 25% off, and 100% had the right sign. So rev-vdW-DF2 missed our pass mark (0.2 eV and 25%, with differences under 50% off and 85% right in sign). Trends between faces are barely tested. No measured case had a halogen, a precursor or a large ligand, or was on Mo or a compound.", "That check is of clean faces. Among spectators only two values were checked, water's binding among O on Ru and CO's barrier to burning among O on Rh (with 0.44 of a layer, against the measured 0.5), and the mean absolute error was 0.18 eV (20% of the mean size) in rev-vdW-DF2, 0.33 (37%) in r²SCAN+rVV10, 0.18 (21%) in optB88-vdW and 0.27 (30%) in RPBE. These are too few for a pass.", "A lower arrangement may exist. A fragment that is no step's reactant has seldom had such a start.", "Of 161 random states and tops on covered faces, a search twice as long from another seed found one lower by over 0.1 eV for 29 (18%), by 1.12 eV at most, and only a higher one for 25. It found one for 1 of the 2 that had none.", "In 14 random cases with no spin in the narrower cells, VASP's r²SCAN+rVV10 gave the saddles' heights over their two ends within 0.008 eV of this program's on average (1.0% of their mean size), and 0.04 eV at worst."], "search": "The learned potential PET-MAD relaxed 112 starts, and then 96 changes to the lowest. The starts brought the free molecule down onto the layer or into a hole in it, or took its poses from the clean face, so a lower form may lie behind a barrier. Some were set aside, as one of the slab's atoms left its site (35 starts); it broke up (12 starts); it bonded to a spectator (1 start). Another learned potential relaxed the lowest again. DFT relaxed 5 of the proposed structures.", "reaction": "SiH3N(CH3)2(g) → SiH3N(CH3)2*", "its_energy_eV": {"covered": {"rev-vdW-DF2": -0.53, "r²SCAN+rVV10": -0.52, "optB88-vdW": -0.69, "RPBE": 0.08, "range": "0.77 eV, 169% of their mean size (0.17 eV without RPBE)", "signs": "differ, but only by RPBE's"}, "clean": {"rev-vdW-DF2": -1.71, "r²SCAN+rVV10": -1.84, "optB88-vdW": -1.52, "RPBE": -0.55}}, "rise_from_the_clean_face_eV": {"rev-vdW-DF2": 1.18, "r²SCAN+rVV10": 1.31, "optB88-vdW": 0.83, "RPBE": 0.63, "range": "0.68 eV, 69% of their mean size (0.48 eV without RPBE)", "signs": "agree"}, "in_rev-vdW-DF2": {"bonded": "it lies clear of the slab", "bonded_on_the_clean_face": "N to 1 Si; Si to 2 Nb and 1 Si; H to 1 Nb (×2)", "bonds_to_the_slab_Å": "none, and the nearest contact is 3.53 Å", "own_bonds_Å": {"C1–N5": 1.45, "N5–C6": 1.45, "N5–Si10": 1.75, "Si10–H11": 1.49, "Si10–H12": 1.49, "Si10–H13": 1.5}, "bader_charge_e": 0.31, "bader_charges_e": {"C1": 0.35, "N5": -1.37, "C6": 0.35, "Si10": 2.77}, "work_function_eV": {"the_layer_alone": 6.32, "with_it": 5.54}, "moment_of_the_cell_μB": 0.28, "wavenumbers_cm-1": "20 45 58 60 84 87 152 208 217 259 275 360 630 672 687 898 904 931 989 1046 1065 1105 1179 1257 1395 1414 1419 1428 1438 1464 2139 2177 2192 2887 2894 2924 2930 3026 3030", "to_the_nearest_spectators_Å": ["H13–F(l) 2.68", "H4–F(l) 2.73", "H7–F(l) 2.77"], "structure_Å": "C1 0.00 0.00 3.57; H2 1.09 -0.14 3.50; H3 -0.32 -0.28 4.59; H4 -0.49 -0.70 2.87; N5 -0.36 1.37 3.29; C6 -1.79 1.64 3.33; H7 -2.33 1.04 2.57; H8 -2.20 1.36 4.32; H9 -1.99 2.70 3.15; Si10 0.78 2.55 2.69; H11 0.32 3.89 3.16; H12 2.11 2.18 3.23; H13 0.84 2.57 1.20; F(l) 2.75 2.80 -0.67; F(l) 0.55 -2.67 1.30; F(l) -3.44 2.65 0.60"}, "notes": ["SiH3N(CH3)2* is bound differently on the clean face (N to 1 Si; Si to 2 Nb and 1 Si; H to 1 Nb (×2)), so the two faces' values are of unlike states."], "doubts": ["Some of these results are doubtful; see the notes after them."], "notes_on_the_results": {"doubts": ["SiH3N(CH3)2*, with the layer, moves an atom of the slab by about 1.56 Å, so it doesn't simply lie on the face as that was cut.", "On PET-MAD 29 of 112 starts of SiH3N(CH3)2* broke up, so it may split where it reaches the slab, as most of those starts put it in a ready hole in the layer. Its state is only the lowest that stayed whole.", "In rev-vdW-DF2 2 of 3 starts of SiH3N(CH3)2* on the clean face didn't stay as they were. The lowest of those became SiH2N(CH3)2* + H*, 0.33 eV below the given state, which may be short-lived.", "On PET-MAD 14 of 112 starts of SiH3N(CH3)2* on the clean face broke up, so it may split as it lands. Its state is only the lowest that stayed whole."]}, "run_times": ["a search for a fragment's layers with the learned potential PET-MAD (123 atoms): 4,929 s on 16 vCPUs (AMD EPYC).", "anneals by molecular dynamics, and relaxations with a learned potential, and not DFT (112 atoms): 161 s on one shared H100.", "relaxations with a learned potential, and not DFT, 2 runs (112 to 125 atoms): 2 s each on one shared H100.", "rev-vdW-DF2 relaxation of a slab in our DFT code, 9 runs (112 to 125 atoms): 68 to 1,490 s each on 16 vCPUs (AMD EPYC, Intel Xeon).", "rev-vdW-DF2 single point on a slab in our DFT code, with a search for lower electronic states, 4 runs (112 to 125 atoms): 45 to 1,041 s each on 16 vCPUs (AMD EPYC, Intel Xeon).", "a search for a fragment's poses with the learned potential PET-MAD (100 atoms): 944 s on 16 vCPUs (AMD EPYC).", "a search for a fragment's poses among spectators with the learned potential PET-MAD (125 atoms): 2,196 s on 16 vCPUs (Intel Xeon).", "r²SCAN+rVV10 single point on a slab in our DFT code, with a search for lower electronic states (112 atoms): 152 s on 16 vCPUs (AMD EPYC).", "optB88-vdW single point on a slab in our DFT code, with a search for lower electronic states (112 atoms): 56 s on 16 vCPUs (AMD EPYC).", "RPBE single point on a slab in our DFT code, with a search for lower electronic states (112 atoms): 42 s on 16 vCPUs (AMD EPYC).", "rev-vdW-DF2 force constants of an adsorbate by finite differences in our DFT code, 3 runs (125 atoms): 471 to 1,472 s each on 16 vCPUs (AMD EPYC, Intel Xeon).", "r²SCAN+rVV10 single point on a slab in our DFT code, with a search for lower electronic states (125 atoms): 227 s on 32 vCPUs (AMD EPYC).", "optB88-vdW single point on a slab in our DFT code, with a search for lower electronic states (125 atoms): 380 s on 32 vCPUs (AMD EPYC).", "RPBE single point on a slab in our DFT code, with a search for lower electronic states (125 atoms): 207 s on 32 vCPUs (Intel Xeon)."]}